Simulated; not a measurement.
{"material": "amorphous SiO₂/largely crystalline HfO₂ with an oxide layer of 75% Ba and 25% Ag", "family": "dipole layers between amorphous silica and largely crystalline hafnia", "design": {"dopant": "Ba", "codopant": "Ag", "share": 25}, "added_cations_1e14_per_cm2": {"Ag": 1.81, "Ba": 5.44}, "method": "Learned potentials made this structure. NEP89 quenched the two films, and PET-MAD relaxed them, and then, with every mass set to 25 u, melted the middle of the stack at 5000 K, held it at 3200 K for 4.5 ps, cooled it to 1400 K in 9 ps and then to 100 K, and relaxed it. r²SCAN at 500 eV (PAW, Γ point, dipole correction) then relaxed it for up to 12 steps, towards 0.12 eV/Å. Atoms tagged 0 stayed where the potentials put them, and those tagged 2 moved as one body. The undoped stacks' and crystalline oxides' values were calculated beforehand in the DFT code, with the same PAW files. A threshold shift is the vacuum step of a blank, which is the same stack with a layer of HfO₂, less this stack's.", "check_against_measurements": "This method missed its check: for six elements, differences between mean shifts were 0.32 V off, where 0.25 was allowed and predicting no change gives 0.44. That supports a large change's direction, and not its size. The other quantities are unchecked. No measured shift was compared for Ag. No measured shift was compared for Ba.", "limits": "There is no silicon channel, gate metal or fixed charge, and the layer was put at the interface by hand. The potentials have no explicit long-range electrostatics. PET-MAD's energies favour large dipoles more than r²SCAN's do, so it probably exaggerates differences between layers. The slab's free faces can set its gap. The melt's height is fixed by an assumed volume for each oxide, which the added thickness mostly repeats.", "note": "This is one small glass. Its step scatters from glass to glass by 0.6 to 1.2 V, depending on the layer, so only the mean of many is a prediction. A state's shares are as the DFT code divides it among the atoms, and another division would give other shares.", "zero_of_the_shifts": "The blank only adds HfO₂ to HfO₂, which should shift nothing, yet its vacuum step lies 0.26 ± 0.05 V from that of the stack with no layer, for an unknown cause. So the zero of these shifts is unsure by about that much, and those from the blank were mostly more negative than the measured ones.", "threshold_shift_of_all_cells_V": {"mean": -1.365, "standard_error": 0.095, "cells": 126, "mean_from_the_stack_with_no_layer": -1.102}, "r2SCAN": {"vacuum_step_hafnia_less_silica_eV": 0.083, "slab_gap_eV": 2.737, "highest_filled_state_shares": {"O": 0.91, "Si": 0.01, "Hf": 0.02, "Ba": 0.07, "Ag": 0.0}, "lowest_empty_state_shares": {"O": 0.5, "Si": 0.1, "Hf": 0.0, "Ba": 0.06, "Ag": 0.35}, "threshold_shift_V": -1.497, "largest_force_left_eV_per_angstrom": 0.352, "dopants": {"Ag": {"effective_coordination_number": 2.37, "oxygen_bond_angstrom": 2.173, "share_of_its_oxygens_on_Si": 0.8, "share_of_its_oxygens_on_Hf": 0.2}, "Ba": {"effective_coordination_number": 5.03, "oxygen_bond_angstrom": 2.672, "share_of_its_oxygens_on_Si": 0.5, "share_of_its_oxygens_on_Hf": 0.5}}, "Si_O_Si_bridges": 44, "oxygens_on_one_Si": 8, "O_O_bonds": 0}, "structure_from_the_learned_potentials": {"cell_angstrom": [10.5, 10.5, 29.0], "elements": "O O O O O Si Si O Si Si Si O Si Si O O O Si O Si Si O O Si Si Si O O O O O Si O O O O O O O O Si O O O Si O O O O O O O O Si O O O Si Si O Si Si Si O Si O Si O O O O O Hf O O O Hf O Hf O O O O O O O Hf O O O Hf Hf O O O O Hf O O O O O O Hf Hf O Hf O Hf O O Hf O O Hf Hf O O Hf O Hf O Hf O Hf O Hf O O Hf O Hf O O Hf O O O O O O O Hf Hf O Ba O Ag O O O Ba O Ag O Ba Ba Ba Ba", "tags": "101011000000111100101101001100010011001110100001010111001011010010110110211222221212112212212221212111111112222111222112211211122212121221211211111111111111111", "positions_angstrom": [[9.302, 7.434, 9.961], [6.463, 9.793, 5.065], [10.063, 1.6, 13.966], [7.145, 3.904, 5.446], [0.386, 1.703, 16.431], [9.484, 0.709, 8.877], [5.062, 9.721, 5.903], [4.737, 3.018, 5.989], [2.286, 0.317, 5.982], [1.471, 7.931, 7.251], [6.609, 5.971, 8.338], [3.157, 4.156, 7.719], [3.964, 5.774, 13.365], [8.496, 6.116, 10.595], [1.206, 8.104, 8.806], [5.126, 9.523, 12.151], [5.326, 6.929, 7.963], [5.747, 4.28, 6.18], [2.798, 6.308, 12.301], [3.699, 2.698, 7.178], [0.107, 8.379, 9.941], [4.985, 2.608, 10.972], [3.79, 0.089, 5.346], [5.363, 3.191, 12.468], [8.681, 3.822, 6.014], [6.807, 9.943, 8.332], [10.119, 9.955, 9.736], [3.67, 8.116, 10.411], [4.597, 8.189, 5.793], [6.177, 4.528, 7.731], [0.676, 4.201, 8.358], [3.946, 1.945, 9.924], [8.748, 3.639, 7.633], [8.982, 10.395, 5.126], [4.666, 7.001, 14.057], [6.999, 6.018, 9.899], [1.889, 9.407, 6.694], [8.011, 6.479, 7.617], [9.787, 2.171, 9.571], [7.825, 0.602, 8.967], [2.19, 4.304, 9.024], [4.516, 2.015, 8.397], [6.91, 2.93, 12.776], [9.978, 0.842, 7.342], [9.97, 1.032, 5.726], [5.452, 10.163, 7.442], [8.366, 7.775, 5.303], [2.589, 2.953, 9.935], [2.732, 6.909, 6.999], [1.896, 2.525, 14.398], [0.962, 0.732, 5.118], [1.085, 7.882, 11.19], [4.364, 2.472, 13.54], [2.528, 7.038, 10.87], [9.45, 2.54, 5.366], [2.49, 1.681, 6.856], [8.454, 6.21, 12.166], [7.912, 9.303, 5.644], [4.675, 9.453, 10.632], [6.065, 9.347, 9.678], [9.066, 6.73, 6.358], [0.858, 1.296, 14.911], [4.341, 6.862, 6.654], [4.889, 5.607, 5.749], [3.377, 3.098, 14.717], [9.337, 5.275, 5.676], [9.731, 3.7, 8.914], [3.806, 0.34, 10.238], [0.046, 7.358, 6.688], [2.347, 5.72, 9.845], [9.274, 4.714, 10.098], [7.828, 9.237, 7.278], [9.561, 9.473, 22.395], [1.652, 5.833, 19.733], [10.034, 5.744, 14.795], [0.174, 0.724, 22.116], [6.893, 7.723, 23.486], [5.741, 2.473, 23.925], [4.302, 2.472, 22.406], [2.933, 9.465, 23.868], [6.879, 2.66, 19.27], [0.489, 5.974, 23.931], [6.025, 9.626, 16.624], [5.742, 5.977, 23.925], [7.689, 7.897, 14.702], [1.733, 3.735, 17.97], [6.894, 4.224, 23.491], [2.932, 5.968, 23.879], [1.576, 10.357, 14.739], [0.175, 4.222, 22.119], [9.558, 2.474, 22.398], [2.632, 7.541, 19.772], [2.896, 0.722, 21.92], [5.422, 4.222, 22.11], [2.933, 2.464, 23.884], [9.292, 9.374, 16.392], [9.56, 5.974, 22.394], [8.964, 7.617, 18.059], [0.49, 2.471, 23.935], [9.407, 3.895, 18.117], [6.445, 8.028, 18.822], [4.394, 4.426, 18.239], [6.583, 3.002, 16.499], [5.181, 2.659, 17.736], [7.481, 8.206, 16.599], [3.687, 9.489, 20.172], [10.174, 9.512, 18.238], [5.423, 7.72, 22.1], [4.304, 5.97, 22.405], [2.899, 7.71, 21.92], [8.18, 2.477, 23.863], [8.107, 7.451, 19.832], [3.935, 7.707, 18.161], [4.152, 6.056, 20.262], [1.642, 7.719, 23.505], [1.64, 4.218, 23.511], [8.149, 4.223, 21.906], [6.313, 10.426, 19.622], [5.359, 6.206, 18.43], [8.149, 0.728, 21.906], [6.89, 0.724, 23.489], [9.342, 5.916, 20.302], [2.82, 0.935, 19.815], [8.18, 9.474, 23.856], [2.765, 4.177, 19.682], [4.094, 2.51, 20.223], [7.91, 0.969, 19.825], [2.897, 4.211, 21.927], [0.49, 9.471, 23.932], [4.306, 9.47, 22.397], [9.362, 2.469, 20.318], [1.642, 0.72, 23.507], [1.549, 2.526, 20.099], [0.177, 7.724, 22.111], [8.27, 4.152, 19.707], [5.742, 9.473, 23.919], [8.181, 5.977, 23.858], [1.172, 8.235, 18.586], [8.151, 7.721, 21.904], [9.136, 9.395, 20.107], [6.915, 5.677, 19.59], [5.42, 0.724, 22.104], [0.3, 2.371, 18.386], [5.056, 9.529, 18.463], [3.914, 2.64, 16.12], [8.208, 1.256, 15.72], [4.106, 0.822, 18.151], [6.592, 7.85, 12.712], [5.04, 4.807, 12.549], [9.054, 0.845, 18.23], [1.138, 0.41, 18.775], [10.109, 8.19, 14.038], [3.214, 4.716, 14.385], [7.581, 1.752, 11.076], [6.465, 6.417, 16.762], [0.136, 4.148, 13.133], [4.099, 9.637, 14.545], [7.314, 5.203, 14.689], [0.422, 5.84, 17.286]]}, "structure_after_r2SCAN": {"cell_angstrom": [10.5, 10.5, 29.0], "elements": "O O O O O Si Si O Si Si Si O Si Si O O O Si O Si Si O O Si Si Si O O O O O Si O O O O O O O O Si O O O Si O O O O O O O O Si O O O Si Si O Si Si Si O Si O Si O O O O O Hf O O O Hf O Hf O O O O O O O Hf O O O Hf Hf O O O O Hf O O O O O O Hf Hf O Hf O Hf O O Hf O O Hf Hf O O Hf O Hf O Hf O Hf O Hf O O Hf O Hf O O Hf O O O O O O O Hf Hf O Ba O Ag O O O Ba O Ag O Ba Ba Ba Ba", "tags": "101011000000111100101101001100010011001110100001010111001011010010110110211222221212112212212221212111111112222111222112211211122212121221211211111111111111111", "positions_angstrom": [[9.291, 7.443, 9.919], [6.463, 9.793, 5.065], [9.874, 1.78, 13.548], [7.145, 3.904, 5.446], [0.115, 1.771, 16.023], [9.439, 0.714, 8.87], [5.062, 9.721, 5.903], [4.737, 3.018, 5.989], [2.286, 0.317, 5.982], [1.471, 7.931, 7.251], [6.609, 5.971, 8.338], [3.157, 4.156, 7.719], [3.888, 5.823, 13.343], [8.524, 6.102, 10.57], [1.198, 8.141, 8.794], [4.993, 9.616, 12.128], [5.326, 6.929, 7.963], [5.747, 4.28, 6.18], [2.778, 6.234, 12.158], [3.699, 2.698, 7.178], [0.085, 8.395, 9.919], [5.034, 2.745, 10.901], [3.79, 0.089, 5.346], [5.355, 3.268, 12.43], [8.681, 3.822, 6.014], [6.807, 9.943, 8.332], [10.093, 9.967, 9.726], [3.641, 8.168, 10.35], [4.597, 8.189, 5.793], [6.177, 4.528, 7.731], [0.676, 4.201, 8.358], [3.974, 2.011, 9.936], [8.748, 3.639, 7.633], [8.982, 10.395, 5.126], [4.312, 7.155, 14.049], [7.017, 6.016, 9.895], [1.889, 9.407, 6.694], [8.011, 6.479, 7.617], [9.786, 2.167, 9.565], [7.804, 0.613, 8.913], [2.187, 4.317, 9.009], [4.516, 2.015, 8.397], [6.862, 2.979, 12.862], [9.978, 0.842, 7.342], [9.97, 1.032, 5.726], [5.452, 10.163, 7.442], [8.366, 7.775, 5.303], [2.599, 3.0, 9.942], [2.732, 6.909, 6.999], [1.78, 2.502, 14.082], [0.962, 0.732, 5.118], [1.076, 7.892, 11.156], [4.264, 2.502, 13.371], [2.52, 7.065, 10.792], [9.45, 2.54, 5.366], [2.49, 1.681, 6.856], [8.635, 6.126, 12.126], [7.912, 9.303, 5.644], [4.636, 9.507, 10.587], [6.038, 9.361, 9.672], [9.066, 6.73, 6.358], [0.62, 1.376, 14.528], [4.341, 6.862, 6.654], [4.889, 5.607, 5.749], [3.237, 3.074, 14.529], [9.337, 5.275, 5.676], [9.739, 3.686, 8.898], [3.793, 0.407, 10.23], [0.046, 7.358, 6.688], [2.319, 5.776, 9.739], [9.285, 4.711, 10.049], [7.828, 9.237, 7.278], [9.401, 9.462, 22.035], [1.514, 5.823, 19.414], [10.139, 5.844, 14.604], [0.014, 0.712, 21.756], [6.733, 7.712, 23.126], [5.581, 2.462, 23.565], [4.142, 2.46, 22.046], [2.773, 9.453, 23.508], [6.71, 2.673, 19.015], [0.329, 5.962, 23.571], [5.848, 9.56, 16.262], [5.582, 5.965, 23.565], [7.632, 7.645, 14.457], [1.547, 3.737, 17.623], [6.734, 4.212, 23.131], [2.772, 5.957, 23.519], [1.218, 10.39, 14.348], [0.015, 4.21, 21.759], [9.399, 2.462, 22.038], [2.487, 7.532, 19.436], [2.736, 0.71, 21.56], [5.262, 4.21, 21.75], [2.773, 2.452, 23.524], [9.063, 9.362, 16.054], [9.4, 5.962, 22.034], [8.804, 7.609, 17.729], [0.33, 2.459, 23.575], [9.204, 3.913, 17.736], [6.285, 8.014, 18.46], [4.245, 4.379, 17.916], [6.382, 2.84, 16.287], [4.997, 2.556, 17.556], [7.305, 8.139, 16.317], [3.545, 9.462, 19.829], [9.986, 9.522, 17.898], [5.263, 7.708, 21.74], [4.144, 5.958, 22.045], [2.739, 7.698, 21.56], [8.02, 2.466, 23.503], [7.937, 7.425, 19.497], [3.766, 7.662, 17.803], [4.009, 6.055, 19.912], [1.482, 7.707, 23.145], [1.48, 4.207, 23.151], [7.989, 4.212, 21.546], [6.142, 10.49, 19.156], [5.19, 6.156, 18.092], [7.989, 0.716, 21.546], [6.73, 0.713, 23.129], [9.187, 5.912, 19.938], [2.615, 0.89, 19.454], [8.021, 9.463, 23.496], [2.596, 4.154, 19.33], [3.935, 2.451, 19.804], [7.756, 0.968, 19.477], [2.737, 4.2, 21.567], [0.331, 9.46, 23.572], [4.146, 9.458, 22.037], [9.221, 2.472, 19.944], [1.482, 0.708, 23.147], [1.386, 2.507, 19.741], [0.017, 7.713, 21.751], [8.106, 4.153, 19.361], [5.582, 9.462, 23.559], [8.021, 5.966, 23.498], [1.015, 8.275, 18.288], [7.992, 7.71, 21.544], [8.963, 9.4, 19.75], [6.749, 5.675, 19.263], [5.26, 0.712, 21.744], [0.109, 2.391, 18.026], [4.876, 9.482, 18.097], [3.694, 2.535, 15.923], [7.952, 1.199, 15.382], [3.862, 0.717, 17.778], [6.38, 8.393, 13.053], [5.066, 4.895, 12.619], [8.878, 0.849, 17.865], [0.949, 0.43, 18.365], [9.994, 8.198, 13.786], [3.076, 4.701, 14.253], [8.479, 1.977, 11.745], [6.366, 6.313, 16.472], [0.385, 4.462, 12.88], [3.737, 9.805, 14.469], [7.489, 5.022, 14.576], [0.296, 5.893, 17.064]]}, "run_times": ["melt and quench of 2 cells with the learned potential PET-MAD, 64 runs (159 atoms): 2,078 to 5,082 s each on 4 vCPUs (AMD EPYC, Intel Xeon).", "r²SCAN relaxation, 126 runs (159 atoms): 127 to 819 s each on 16 vCPUs (AMD EPYC, Intel Xeon).", "HSE06 single point, 4 runs (159 atoms): 568 to 1,014 s each on 16 vCPUs (AMD EPYC, Intel Xeon)."]}